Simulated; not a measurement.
{"formula": "KHg2AlS4", "space_group": "I222", "property": "relaxed structure and formation energy", "method": {"name": "r²SCAN+rVV10", "program": "dft"}, "notes": ["A learned potential took the relaxation's first steps, and DFT finished it. No distortion of lower symmetry was looked for, except any that an order of spins or orbitals brings, so the crystal may be unstable against one.", "The values with spin–orbit coupling rest on a further run, with no atom moved. All the others leave it out.", "The hull is built from a list of measured and predicted phases of these elements, in the same method. Most of those were relaxed by a learned potential and then loosely by DFT, which in a few left the potential's cell as it was.", "Our list of phases has no other structure of this formula, so none was compared.", "The gap in r²SCAN+rVV10 is typically 20 to 30% too narrow, by our tests."], "values": {"formation_energy_eV_per_atom": -0.855, "energy_above_hull_meV_per_atom": 33, "cohesive_energy_eV_per_atom": 3.16, "band_gap_eV": 1.78, "gap_is_direct": false, "least_direct_gap_eV": 2.14, "density_g_per_cm3": 4.91, "volume_Å3_per_atom": 25.17, "magnetic_order": "none", "formation_energy_with_spin_orbit_eV_per_atom": -0.86, "band_gap_with_spin_orbit_eV": 1.78, "least_direct_gap_with_spin_orbit_eV": 2.15, "dimensions_of_bonding": 3, "is_polar": false, "nearest_neighbours_Å": {"Al–S": 2.27, "Hg–S": 2.38, "K–S": 3.33}, "neighbours": {"K": "8 S (4 at 3.33 and 4 at 3.44 Å) [KS₈ triangular dodecahedron]", "Hg": "4 S (2 at 2.38 and 2 at 3.04 Å, the nearest two 167° apart) and 1 Hg at 3.08 Å [HgS₄, with angles of 87, 99, 127 and 167°]", "Al": "4 S at 2.27 Å [AlS₄ tetrahedron]", "S": "1 Al at 2.27 Å, 2 Hg at 2.38 and 3.04 Å and 2 K at 3.33 and 3.44 Å"}, "shortest_distances_of_other_pairs_Å": {"Hg–Al": 3.58}, "lowest_mixture_of_other_formulas": [{"formula": "HgS", "space_group": "P3_221", "share_of_atoms": 0.5, "formation_energy_eV_per_atom": -0.242, "structure_is_from": "the Materials Project"}, {"formula": "KAlS2", "space_group": "C2/c", "share_of_atoms": 0.5, "formation_energy_eV_per_atom": -1.534, "structure_is_from": "Alexandria"}], "energy_above_that_mixture_meV_per_atom": 33}, "structure": {"cell": {"a": 6.455, "b": 7.499, "c": 8.321}, "sites": [["K", "2a", 0, 0, 0], ["Hg", "4j", 0, 0.5, 0.185], ["Al", "2c", 0, 0, 0.5], ["S", "8k", 0.2003, 0.1807, 0.3469]], "relaxed_in": "r²SCAN+rVV10", "before_relaxation": {"source": "a calculated one from the Alexandria database", "space_group": "I222", "cell": {"a": 6.469, "b": 7.64, "c": 8.803}, "sites": [["K", "2a", 0, 0, 0], ["Hg", "4j", 0, 0.5, 0.1802], ["Al", "2c", 0, 0, 0.5], ["S", "8k", 0.1985, 0.179, 0.3521]]}}, "notes_on_the_results": {"notes": ["Through its 4 S, Hg shares corners with 4 Hg (Hg–S–Hg 138°) and 4 Al. Through its 4 S, Al shares corners with 8 Hg. That count leaves out K.", "The formation energy is relative to bcc K, solid Hg, fcc Al and orthorhombic S₈.", "No moments survive from a start with parallel spins.", "The band gap is indirect, from the zone-boundary point k = (0, 0, 1) to Γ. The least direct gap lies at Γ. Here k is in the reciprocal axes of the conventional cell."], "on_the_method": {"known_error": "On compounds with a large volume per atom in our tests, it missed measured formation enthalpies by 0.06 eV per atom and volumes by 1.7% on average. Its competing phases and elements may have used any of our builds. Put on one zero, their energies agreed within 0.13 meV per atom in nine of ten, but about one magnetic run in fifty ended in another state."}}, "run_times": {"relaxation_and_ground_state": ["The learned potential PET-MAD, first guess at the structure, which DFT may not use (8 atoms): 19 s on 4 vCPUs (Intel Xeon).", "r²SCAN+rVV10 single point, 3 runs (8 atoms): from 5 s (3×3×3 k-mesh) to 13 s (6×6×6 k-mesh) on 4 vCPUs (Intel Xeon), summing to 29 s.", "r²SCAN+rVV10 relaxation (8 atoms, 45 k-points, 8 steps): 17 s on 4 vCPUs (Intel Xeon).", "r²SCAN+rVV10 single point with band energies, 2 runs (8 atoms, 45 k-points): 13 s (bands at 8 k-points) and 22 s (bands at 70 k-points) on 4 vCPUs (Intel Xeon).", "r²SCAN+rVV10+SOC single point with band energies (8 atoms, 3×3×3 k-mesh, bands at 10 k-points): 7 s on 16 vCPUs (Intel Xeon).", "Together these used 8.5 vCPU-minutes."]}}